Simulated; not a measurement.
{"formula": "SrCa2YRh", "space_group": "P4/mmm", "property": "plasma frequency and Fermi velocity", "method": {"name": "r²SCAN", "program": "The DFT code and BoltzTraP2 26.3.1", "known_error": "In our tests on 28 metals, its plasma frequencies missed the measured ones by 13% in the median and were mostly too high, most of all in the magnets Fe and FeSn, at 1.7 and 2.6 times the measured."}, "notes": ["BoltzTraP2 interpolated the bands from 294 irreducible k-points. The sums over the Fermi surface are at 300 K, without spin–orbit coupling. The plasma frequency is Drude's, unscreened. All electrons are taken to have one mean free path λ, which isn't calculated. Correlations that make electrons heavier are left out.", "These are the figures of the magnetic order that is given, and can change much with that order."], "structure": {"cell": {"a": 5.747, "c": 5.348}, "sites": [["Sr", "1a", 0, 0, 0], ["Ca", "2e", 0, 0.5, 0.5], ["Y", "1c", 0.5, 0.5, 0], ["Rh", "1d", 0.5, 0.5, 0.5]], "relaxed_in": "r²SCAN", "starting_structure": "a calculated one from the Alexandria database"}, "values": {"plasma_frequency_eV": 2.88, "rms_fermi_velocity_1e5_m_per_s": 4.68, "resistivity_times_mean_free_path_1e-16_ohm_m2": 29.6, "lowest_plasma_frequency_eV": 2.78, "highest_plasma_frequency_eV": 3.06, "resistivity_times_mean_free_path_along_best_axis_1e-16_ohm_m2": 27.2, "resistivity_times_mean_free_path_along_worst_axis_1e-16_ohm_m2": 31.0, "spin_polarisation_of_current_percent": -34}, "ground_state": {"method": "r²SCAN", "program": "dft", "energy_above_hull_meV_per_atom": null, "magnetic_order": "ferrimagnetic"}, "notes_on_the_results": {"notes": ["The plasma frequency is 2.78 eV in the ab plane and 3.06 along c, with a root mean square of 2.88.", "The resistivity times λ is 31.0 × 10⁻¹⁶ Ω m² in the ab plane and 27.2 along c, with a harmonic mean of 29.6.", "The mean plasma frequency is 1.66 eV for the majority spin and 2.35 eV for the minority spin, which add in squares. In these sums the two spins have 0.14 and 0.37 states per eV and atom, with root-mean-square velocities of 5.20 and 4.48 × 10⁵ m/s. With one relaxation time, the current's spin polarisation is 34%, in favour of the minority spin.", "The remaining notes are on the crystal's structure and ground state.", "The spin density's absolute value adds up to 1.23 μB per formula unit, and the moments within atomic spheres, without their signs, to 0.26. Before it's relaxed, this state lies 1.7 meV per atom below the one without spin, and 1.8 on a finer k-mesh. DFT often gives a metal weak moments that the real one lacks, so this one's may not be real.", "The energy above the hull has no value, since the competing phases weren't searched for spins that no one atom holds, which could lower them too. The crystal's state without spin lies at least 95 meV per atom above the hull, by our list of measured and predicted phases in the same method, and perhaps much more."]}, "run_times": {"this_property": ["r²SCAN single point with band energies, 5 runs (5 atoms, 490 k-points, spin-polarised): from 35 s (bands at 54 k-points) to 2.8 min (bands at 320 k-points) on 4 vCPUs (Intel Xeon), summing to 7.7 min.", "BoltzTraP2, band interpolation and Boltzmann transport, 3 runs (5 atoms, 10 bands): from 6 s (125 irreducible k-points) to 7 s (54 irreducible k-points) on 4 vCPUs (AMD EPYC), summing to 19 s.", "Together these used 32 vCPU-minutes."]}}